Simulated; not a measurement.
{"formula": "BeSnAsP", "space_group": "I2_12_12_1", "property": "surface energy and band edges", "of": {"face": "(0 1 0)", "termination": "As, with half a plane of P at 0.31 Å and Be2Sn2 at 1.69 Å beneath it as cut"}, "method": {"name": "r²SCAN on a slab, with HSE06 for the band edges that are marked so", "program": "dft", "known_error": "In our tests on ten faces, ionisation energies were on average 0.4 eV off in HSE06 and 0.8 in r²SCAN, and up to 1.1 and 1.7 too low (MgO), and seven faces' affinities 0.3 and 0.4 eV off on average, and up to 0.9 and 1.2; the surface energy is untested."}, "notes": ["The cut isn't flat, but goes round some atoms.", "The cut breaks 6.5 Be–As (2.27 Å), 3.3 Be–P (2.20 Å) and 3.3 Sn–P (2.54 Å) bonds per nm², for the two new faces together.", "The slab is bare and stoichiometric. A learned potential (PET-OMat) chose its cut and starting positions, from which r²SCAN relaxed it, with its middle held. A reconstruction may have been missed.", "The values leave out spin–orbit coupling."], "structure": {"cell": {"a": 5.509, "b": 5.508, "c": 11.087}, "sites": [["Be", "4c", 0, 0.25, 0.1321], ["Sn", "4c", 0, 0.25, 0.6268], ["As", "4b", 0.25, 0.443, 0], ["P", "4a", 0.2026, 0, 0.25]], "relaxed_in": "r²SCAN", "starting_structure": "a calculated one from the Open Quantum Materials Database", "slab": {"atoms": 48, "thickness_A": 16.5, "surface_cell": {"a": 5.51, "b": 11.09, "gamma": 90.0}}}, "values": {"surface_energy_J_per_m2": 0.88, "ionisation_energy_eV": 5.09, "electron_affinity_eV": 4.1, "ionisation_energy_hse06_eV": 5.29, "electron_affinity_hse06_eV": 3.92, "gap_at_face_eV": 0.99, "tensile_surface_stress_averaged_over_directions_N_per_m": 1.4, "outer_atoms_move_out_from_slab_middle_A": {"As": -0.07}}, "ground_state": {"method": "r²SCAN", "program": "dft", "energy_above_hull_meV_per_atom": 8, "magnetic_order": "none"}, "notes_on_the_results": {"notes": ["Relaxing forms new As–P bonds of 2.36 Å.", "The remaining notes are on the crystal's structure and ground state.", "At its size, the gap in r²SCAN is typically 20 to 40% too narrow, by our tests, and can be under half the real one."]}, "run_times": {"this_property": ["The learned potential PET-OMat, first guess at the structure, which DFT may not use (8 atoms): 11 s on 4 vCPUs (AMD EPYC).", "The learned potential PET-OMat, screening and relaxations of candidate slabs, 3 runs (at most 128 atoms): from 67 s (1 face) to 7.4 min (14 faces) on 16 vCPUs (AMD EPYC), summing to 9.9 min.", "r²SCAN relaxation in a fixed cell, 6 runs (cell with vacuum): from 23 s (32 atoms, 8 k-points, 4 steps) to 57 s (64 atoms, 8 k-points, 5 steps) on 16 vCPUs (AMD EPYC), summing to 4.0 min.", "r²SCAN single point, 15 runs: from 11 s (48 atoms, 6 k-points, cell with vacuum) to 91 s (64 atoms, 49 k-points, cell with vacuum) on 16 vCPUs (AMD EPYC), summing to 9.9 min.", "r²SCAN single point, 4 runs: from 19 s (8 atoms, 225 k-points) to 35 s (32 atoms, 6 k-points, cell with vacuum) on 4 vCPUs (AMD EPYC), summing to 1.8 min.", "r²SCAN single point with band energies, 3 runs (cell with vacuum): from 62 s (48 atoms, 18 k-points, bands at 18 k-points) to 2.1 min (64 atoms, 18 k-points, bands at 18 k-points) on 16 vCPUs (AMD EPYC), summing to 4.2 min.", "r²SCAN single point with band energies, 2 runs (8 atoms, bands at 1 k-point): 11 s (5×5×5 k-mesh) and 11 s (128 k-points) on 4 vCPUs (AMD EPYC).", "HSE06 single point with band energies (8 atoms, 5×5×5 k-mesh, bands at 4 k-points): 24 s on 16 vCPUs (AMD EPYC).", "HSE06 single point, 3 runs (cell with vacuum): from 54 s (24 atoms, 9 k-points) to 1.9 min (48 atoms, 6 k-points) on 16 vCPUs (AMD EPYC), summing to 4.0 min.", "Together these used 8.8 vCPU-hours.", "These runs were for 4 cuts of its faces together."]}}